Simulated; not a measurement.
{"formula": "CoMoF6", "space_group": "R-3", "property": "band gap and magnetic moments under pressure", "method": {"name": "r²SCAN+U (U = 2.3 eV on Co and 2.7 eV on Mo), from cells of slightly less and more volume with the shape and atoms relaxed, at 0 K", "program": "dft", "known_error": "In our tests of r²SCAN on nine mostly stiff crystals without moments, the gap's dE/d ln V was on average 1.0 eV from the measured one and its dE/dP 7 meV per GPa, though a soft crystal's error per GPa can be many times that, and those tests say nothing of a magnet's slopes."}, "notes": ["The remaining notes are on the crystal's structure and ground state.", "The gap in r²SCAN+U may be too narrow, but a U on Mo or W can also open a gap in a crystal that is really a metal.", "r²SCAN+U can choose the wrong magnetic order, or give one to a crystal that really has none."], "caution": "Some of these results are doubtful; see the notes after them.", "values": {"gap_slope_with_pressure_meV_per_GPa": 20.1, "gap_slope_with_log_volume_eV": -0.44, "least_direct_gap_slope_with_log_volume_eV": -0.44, "log_moment_slope_with_log_volume": 0.03, "hydrostatic_bulk_modulus_GPa": 22.2}, "structure": {"cell": {"a": 5.131, "c": 14.027}, "sites": [["Co", "3a", 0, 0, 0], ["Mo", "3b", 0, 0, 0.5], ["F", "18f", 0.0103, 0.3758, 0.2501]], "relaxed_in": "r²SCAN+U (U = 2.3 eV on Co and 2.7 eV on Mo)", "starting_structure": "a guess, made by putting other elements into another crystal's structure, and relaxing or resizing it with learned potentials"}, "ground_state": {"method": "r²SCAN+U", "program": "dft", "energy_above_hull_meV_per_atom": 0, "band_gap_eV": 1.55, "magnetic_order": "ferrimagnetic", "kind_of_order_is_decided_in_this_method": false}, "notes_on_the_results": {"notes": ["With 2% less and more volume (steps of 0.02 in ln V), and the shape and atoms relaxed, in the same magnetic order, the pressure changes by +0.48 and −0.41 GPa, which is a bulk modulus of 22.2 GPa. Each 1% of volume changes a by 0.53% and c by −0.07%.", "The r²SCAN+U gap changes by +8 meV when squeezed and by −10 meV when stretched, so dE/d ln V is −0.44 eV and dE/dP is 20.1 meV per GPa.", "The gap stays direct, so the least direct gap has nearly the same slope.", "The integral of the spin density's size, which is 0.61 μB per atom, changes by −0.05% when squeezed and by +0.06% when stretched, so d ln m/d ln V is 0.03. The net moment doesn't change.", "Its elastic constants didn't settle whether the structure is mechanically stable, and these results are for it with its symmetry kept.", "A slope of under 1 eV in the volume is within the method's error, so even its sign is unsure.", "The remaining notes are on the crystal's structure and ground state.", "The magnetic order is undecided, since a last start reached a state below the one that is given, and no other orders were tried there.", "Relaxed from bonds that are long and short in turn from ion to ion, which the starting structure's symmetry forbids, the crystal reaches a state with opposed spins that lies 6.7 meV per Co or Mo atom below the state that is given, with a gap of about 1.7 eV. That shifts atoms by up to 0.05 Å, and the gain includes any tilts or other moves that come with it. So it would distort, and the values are the undistorted crystal's."]}, "run_times": {"this_property": ["r²SCAN+U relaxation in a fixed cell, 5 runs (8 atoms, 432 k-points, spin-polarised): from 8 s (1 step) to 28 s (4 steps) on 16 vCPUs, summing to 72 s.", "r²SCAN+U single point with band energies, 3 runs (8 atoms, 432 k-points, spin-polarised): from 6 s (bands at 38 k-points) to 15 s (bands at 52 k-points) on 16 vCPUs, summing to 30 s.", "Together these used 27 vCPU-minutes."]}}